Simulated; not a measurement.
{"material": "amorphous Si₅₇Al₄₃ oxide", "nominal_atomic_percent": {"Al": 15.44, "O": 64.09, "Si": 20.47}, "how_its_cells_were_made": "The learned potential PET-MAD-S 1.6 cooled 6 melts of about 103 atoms (starting temperature 3900 to 4300 K) at 86 to 95 K/ps, with its pressure corrected to DFT's, to 45% of their starting temperature, and then to 300 K in a few ps. VASP, in r²SCAN+rVV10 without spin, then relaxed each glass's atoms and volume at 0 K. Springs kept the hot anions from pairing. So fast a quench leaves more disorder than a real glass has, and the composition may really crystallise or unmix.", "cell": "Number 3 of 6. One cell's values scatter about the glass's.", "atoms_in_the_cell": {"Al": 16, "O": 66, "Si": 21}, "structure": {"method": "A learned potential's quench, last relaxed in r²SCAN+rVV10 by our DFT code.", "cubic_cell_side_angstrom": 11.434, "positions_angstrom": {"Al": [[9.24, 9.81, 6.05], [4.05, 1.9, 8.56], [5.81, 4.57, 3.95], [10.94, 5.58, 4.95], [7.77, 1.81, 4.5], [8.22, 3.96, 5.88], [2.47, 8.84, 1.87], [5.32, 7.43, 4.7], [1.76, 5.51, 1.39], [10.66, 10.17, 3.87], [8.84, 4.22, 3.02], [4.79, 4.46, 1.14], [7.15, 10.13, 4.44], [5.18, 7.14, 8.54], [6.74, 6.49, 2.15], [8.13, 6.92, 9.54]], "O": [[2.09, 4.45, 2.7], [2.81, 4.35, 6.92], [10.2, 0.29, 10.49], [8.92, 9.8, 4.27], [11.17, 8.69, 7.96], [1.15, 2.25, 6.71], [8.61, 2.18, 6.1], [10.15, 7.75, 1.19], [6.93, 3.09, 9.39], [9.43, 11.27, 6.9], [7.29, 9.68, 6.22], [5.69, 9.17, 4.01], [0.71, 11.12, 7.39], [9.01, 8.16, 6.78], [4.17, 0.66, 0.59], [6.94, 7.71, 8.3], [4.42, 8.49, 7.8], [8.13, 7.91, 10.88], [7.66, 0.76, 10.75], [10.94, 6.49, 6.41], [10.98, 6.49, 3.45], [2.98, 0.78, 7.91], [3.36, 2.52, 10.06], [4.99, 4.82, 5.47], [5.26, 5.29, 8.05], [0.13, 9.1, 2.89], [2.75, 1.84, 2.34], [3.37, 5.49, 0.58], [3.96, 10.12, 5.65], [0.66, 4.35, 5.23], [2.82, 2.91, 4.75], [9.61, 4.41, 1.5], [8.78, 10.03, 0.67], [3.86, 7.46, 5.57], [5.28, 3.07, 0.31], [6.99, 3.39, 4.69], [0.73, 1.52, 9.21], [7.12, 5.57, 9.78], [9.31, 4.76, 4.72], [7.68, 7.92, 2.01], [10.77, 0.4, 3.48], [1.96, 8.86, 6.71], [7.37, 0.88, 8.09], [4.93, 2.89, 7.43], [7.24, 4.87, 2.68], [6.72, 7.16, 5.72], [4.22, 11.3, 3.18], [11.26, 2.49, 1.86], [11.04, 9.67, 5.58], [1.35, 7.28, 1.68], [4.57, 3.8, 2.82], [9.65, 6.65, 8.8], [5.33, 1.16, 9.74], [4.52, 7.01, 10.09], [9.69, 1.98, 8.5], [5.65, 6.04, 0.82], [9.05, 2.43, 3.39], [9.17, 0.97, 1.4], [0.56, 4.75, 0.45], [3.78, 8.13, 0.93], [2.27, 10.58, 1.54], [7.0, 0.36, 4.24], [7.7, 4.61, 7.34], [3.13, 8.89, 3.47], [10.48, 2.91, 10.81], [5.5, 6.35, 3.4]], "Si": [[0.58, 9.61, 6.92], [3.54, 8.75, 6.48], [4.45, 1.9, 11.05], [3.27, 0.35, 1.91], [4.44, 4.32, 6.86], [6.77, 4.52, 8.64], [7.35, 8.15, 6.77], [1.81, 3.5, 5.91], [4.17, 9.94, 4.04], [10.16, 1.52, 2.53], [10.67, 1.69, 9.78], [11.27, 7.61, 2.35], [8.82, 1.19, 7.41], [8.69, 8.41, 0.84], [1.41, 1.07, 7.8], [10.85, 3.68, 0.77], [10.32, 7.36, 7.56], [6.93, 1.48, 9.51], [8.95, 0.09, 0.08], [2.98, 3.22, 3.18], [4.3, 6.85, 0.19]]}}, "density": {"method": "The volume that VASP's r²SCAN+rVV10 gave after the learned potential's quench.", "known_error": "It was 4% from the measured density (root mean square) in 45 oxide glasses and dense films.", "g_per_cm3": 2.31}, "thermal_conductivity": {"method": "Calculated by the harmonic theory of Allen and Feldman, in r²SCAN+rVV10 without spin, by our plane-wave PAW DFT code. That relaxed the cell's atoms again at its volume, to 0.003 eV/Å, and found its force constants by perturbation theory, at 500 eV and Γ. They were interpolated to 4×4×4 wavevectors, with the long-ranged forces of the Born charges. A mode's diffusivity sums its couplings to the others by the heat flux, and we gave that sum's delta function a Gaussian's standard deviation of 1.5 meV, which is four spacings of the lower half of the modes. The modes have Bose–Einstein statistics, and the structure is frozen at every temperature. Anharmonicity, the long free paths of sound waves, any electrons' heat and a film's interfaces are left out.", "known_error": "It usually reads low, and it failed its check on films. For about 55 bulk oxide glasses at room temperature, it gave a median 0.8 of the measured value, and 0.65 to 1.1 for eight in ten. About a quarter of those were measured as diffusivities, which we multiplied by our own heat capacities. For 19 oxide and nitride films the median was 0.8 too, but that range was 0.5 to 1.6, and it predicted the changes between one laboratory's films no better than assuming none. In–Zn and In–Ga–Zn oxides read 0.45 to 0.75, and no oxide of Hf or Zr could be checked. Other temperatures are nearly unchecked, and the cold values can be much lower still, as Si₃N₄'s was at 100 K.", "at_300_k_w_per_m_k": 0.907, "along_x_y_and_z_at_300_k_w_per_m_k": [0.852, 0.927, 0.943], "by_temperature_w_per_m_k": {"100 K": 0.44, "150 K": 0.618, "200 K": 0.744, "250 K": 0.837, "300 K": 0.907, "400 K": 1.0, "500 K": 1.06, "600 K": 1.1}}, "dielectric_response": {"method": "Perturbation theory in r²SCAN+rVV10 by our DFT code, on a shifted 2×2×2 mesh, with the ions' part from the harmonic modes at Γ. One soft mode can dominate that part in a cell.", "known_error": "These weren't themselves checked against measurements. In 356 oxide cells both constants were a median 2% above those of a method in VASP, whose static constant erred by about 25% against measured oxides. That one was 1.6 to 1.8 times too high for five of nine films with much La or Zr, and only 0.4 to 0.6 of the four highest measured constants, those of Nb₂O₅, SrTa₂O₆, LaLuO₃ and a bismuth borate.", "electronic_dielectric_constant": 2.23, "static_dielectric_constant": 4.44, "mean_born_charges_e": {"Al": 2.62, "O": -1.63, "Si": 3.14}}, "run_times": ["r²SCAN+rVV10 relaxation, perturbation theory with a field and Allen–Feldman sums in our DFT code (103 atoms): 488 s on 16 vCPUs (AMD EPYC)."]}